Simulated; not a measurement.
{"formula": "MgCd3O4", "space_group": "Pmmm", "property": "doping limits", "method": {"name": "r²SCAN supercells of the charged native defects, at one k-point, corrected for their size, and set against HSE06's band edges", "program": "VASP 6.6.1, with our DFT code for the band edges and the permittivity, and pydefect 0.10.1 for the correction", "known_error": "Where two crystals' limits differed by 0.75 eV or more, the one with the lower value had reached the higher measured carrier density in 26 of 26 p-type pairs, mostly against three oxides, and 36 of 47 n-type ones, and in wide gaps the limits can be too hopeful by 0.7 eV or more."}, "notes": ["The limits are from vacancies of Mg, Cd and O; interstitial Mg, Cd and O; the antisites O on Mg, O on Cd, Mg on O and Cd on O. Net charges are in brackets, with any spin. With its electrons paired, each is taken at its usual charges, or, if it has none, at growing charges of both signs, up to one that is too great for it, and beyond 4 only as far as its ions' full charges lead. Unpaired electrons are tried where one of those states has a level for them. A listed state needn't be the defect's stable one anywhere in the gap, and at a high charge may include carriers that the host traps beside it. The supercell has 80 atoms, and its images lie 10.3 Å apart. There, at one mean-value k-point, away from Γ, VASP relaxed 79 defect structures with PBEsol, and then, with r²SCAN, each defect's best at each charge that it held. A relaxation stops, often at its first step in the second functional, once it is predicted to gain under 4 meV more in the first or 8 meV in the second, and that gain is counted. One that runs out of steps may have up to 50 meV left. The size correction (after Kumagai and Oba) uses a static permittivity of 17 to 71 by axis.", "A limit is the Fermi level at which the first of these native defects costs nothing, and says nothing of whether a dopant dissolves or is shallow.", "The remaining notes are on the crystal's structure and ground state.", "The gap of an oxide of Zn, Cd, In or tetravalent Sn in r²SCAN is often half the real one."], "caution": "Some of these results are doubtful; see the notes after them.", "structure": {"cell": {"a": 3.233, "b": 4.614, "c": 6.56}, "sites": [["Mg", "1a", 0, 0, 0], ["Cd", "1c", 0, 0, 0.5], ["Cd", "2t", 0.5, 0.5, 0.2448], ["O", "1e", 0, 0.5, 0], ["O", "1g", 0, 0.5, 0.5], ["O", "2s", 0.5, 0, 0.2247]], "relaxed_in": "r²SCAN", "starting_structure": "a calculated one from the Open Quantum Materials Database"}, "values": {"host_band_gap_eV": 1.29, "p_type_limit_above_valence_band_eV": 0.46, "n_type_limit_below_conduction_band_eV": -1.01, "growth_for_these_limits": "the best for each doping"}, "ground_state": {"method": "r²SCAN", "program": "our DFT code", "energy_above_hull_meV_per_atom": 66, "magnetic_order": "none"}, "notes_on_the_results": {"notes": ["Aligned by the mean electrostatic potential, HSE06's valence-band top lies 0.72 eV below r²SCAN's, and its conduction-band bottom 0.12 eV above r²SCAN's, whose gap is 0.44 eV with the supercell's settings. The chemical potentials are bounded by the crystal's competing phases, calculated in our DFT code with r²SCAN at 0 K, and by O₂ at 1000 K and 1 bar, with free energies from CODATA and the NIST-JANAF tables. Any lower form of its own formula is ignored. These energies put the crystal 66 meV per atom above its competing phases of other formulas, so it is taken as level with them, which narrows the chemical potentials' range or fixes them. No growth is in equilibrium with so unstable a crystal. Its own atoms' chemical potentials are on average 0.07 eV higher than those that are used, and one element's may be many times that, which could shift a limit either way.", "p-type limit: 0.46 eV, counted from the valence-band top into the gap. With the Fermi level there, the O vacancy (2+) costs nothing. This is with chemical potentials, counted from the elements at 0 K, of −4.85 eV for Mg, −1.41 eV for Cd and −1.10 eV for O, in equilibrium with O₂ gas at 1000 K and 1 bar, solid CdO from the Materials Project and solid MgO from the Materials Project.", "In that growth, with the Fermi level at the valence-band top, the formation energies, in the order in which the donors would pin it, are −0.92 eV for the O vacancy (2+), 1.10 eV for Mg on O (4+), 1.23 eV for Cd on O (4+), 2.07 eV for Cd on O (3+, spin 1/2), 2.46 eV for Mg on O (3+, spin 1/2), 2.09 eV for interstitial Cd (2+), 2.31 eV for interstitial Mg (2+), 2.87 eV for Cd on O (2+), 3.94 eV for Mg on O (2+), 4.46 eV for O on Mg (+, spin 1/2) and 4.94 eV for O on Cd (+, spin 1/2). For a lower form of Mg on O (4+) there is only a rough estimate from PBEsol, by which it would pin the Fermi level later. Around the O vacancy (2+), its 4 nearest Cd (at first 2.28 Å away) move by under 0.05 Å on average, and its 2 nearest Mg (at first 2.31 Å away) move about 0.3 Å outwards.", "n-type limit: −1.01 eV, counted from the conduction-band bottom into the gap, and so inside the band. Only with the Fermi level there would the Mg vacancy (2−) cost nothing. This is with chemical potentials, counted from the elements at 0 K, of −3.43 eV for Mg, 0.00 eV for Cd and −2.51 eV for O, in equilibrium with elemental Cd, solid CdO from the Materials Project and solid MgO from the Materials Project.", "In that growth, with the Fermi level at the conduction-band bottom, the formation energies, in the order in which the acceptors would pin it, are 2.02 eV for the Mg vacancy (2−), 2.22 eV for the Cd vacancy (2−), 7.53 eV for O on Mg (4−), 8.23 eV for O on Cd (4−), 6.61 eV for O on Mg (3−, spin 1/2), 7.02 eV for O on Cd (3−, spin 1/2), 5.03 eV for interstitial O (2−), 5.72 eV for O on Mg (2−), 6.51 eV for O on Cd (2−), 4.41 eV for interstitial O (−, spin 1/2), 6.16 eV for O on Mg (−, spin 1/2) and 7.72 eV for O on Cd (−, spin 1/2). Where a defect costs more at a greater charge, by these energies it never takes that charge with the Fermi level in the gap. Around the Mg vacancy (2−), its 6 nearest O (at first 2.19 to 2.31 Å away) move about 0.3 Å outwards.", "O on Mg (2+) and O on Cd (2+) are left out, since each doesn't hold that charge here, and takes electrons from the valence band or from distant atoms. Mg on O (2−), Mg on O (−), Cd on O (2−) and Cd on O (−) are left out, since each doesn't hold that charge here, and gives electrons to the conduction band or to distant atoms. Whether a defect holds a charge was tested only in PBEsol or r²SCAN, so a state that is left out might be held with the Fermi level between r²SCAN's band edge and HSE06's. Both limits lie beyond r²SCAN's own band edges, so such a state could pin the Fermi level sooner. A hole or an electron in a wide orbital that is made of a band's own states is taken to move with that band's edge from r²SCAN to HSE06. The formation energies above include that change, which is 0.72 eV for O on Mg (+, spin 1/2), 0.72 eV for O on Cd (+, spin 1/2), 0.24 eV for Mg on O (2+), 0.12 eV for Mg on O (3+, spin 1/2) and 0.72 eV for O on Cd (−, spin 1/2). Far inside a band, a charge state that wasn't calculated can form first. So may one that the defect doesn't hold at the band's edge. Such a limit can therefore be too hopeful, by up to about 1 eV.", "Another form of this crystal is 5 meV per atom lower, so this one may be unstable to a distortion that this supercell can't hold."]}, "run_times": {"this_property": ["Our DFT code, r²SCAN single point (8 atoms, 96 k-points): 7 s on 4 vCPUs (Intel Xeon).", "Our DFT code, HSE06 single point with band energies (8 atoms, 144 k-points, bands at 3 k-points): 56 s on 16 vCPUs (Intel Xeon).", "Our DFT code, r²SCAN single point with band energies (8 atoms, 250 k-points, bands at 4 k-points): 12 s on 4 vCPUs (Intel Xeon).", "Our DFT code, r²SCAN DFPT Γ-point phonons, permittivity and Born charges with their ground state (8 atoms, 360 k-points, further k-points of its own for the field's response): 77 s on 16 vCPUs (Intel Xeon).", "Our DFT code, r²SCAN DFPT Γ-point phonons with their ground state (8 atoms, 1,540 k-points): 74 s on 16 vCPUs (Intel Xeon).", "pydefect, finite-size charge corrections, 102 runs: 2 to 4 s each on 4 vCPUs, summing to 4.3 min.", "Its runs, timed or not, include those on the perfect crystal, and any on an element, but not those behind its hull of competing phases."]}}